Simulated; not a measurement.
{"reaction": "BiH2(hmds) → BiH + SiMe3(NHSiMe3)", "what": "Reductive elimination of H–hmds from (bis(trimethylsilyl)amido)dihydridobismuth, in the gas", "ligands": {"hmds": "bis(trimethylsilyl)amido"}, "about": "Each species is calculated as one uncharged molecule in vacuum, in its lowest form found, whatever its form in a real solid, liquid or vapour. Molecules are chosen to fill series, and some have never been made.", "series": ["Reductive elimination of H–hmds from MH2(hmds), in the gas", "Reductive elimination of H–X from BiH2X, in the gas"], "method": {"program": "The DFT code, in Gaussian basis sets, with all electrons and scalar relativity (X2C).", "structures": "Shapes, conformers and spins were searched with the learned potential OrbMol-v2. The lowest few of each spin were then relaxed in PBE0-D3(BJ), which also gave the harmonic vibrations. That used x2c-TZVPPall on C and H, and the energies' basis on other atoms.", "energies": "Single points on those structures, each with a search for lower electronic states, in x2c-TZVPPall (quadruple zeta from K on) with added diffuse functions, and with no counterpoise correction. Open shells are unrestricted, and so is a singlet where that lowers it. Each species has the spin that is lowest in ωB97M-V, which is the main method. ωB97M(2) is a double hybrid.", "CCSD(T)": "On restricted Hartree–Fock orbitals, in x2c-TZVPPall, plus MP2's change on going to x2c-QZVPPall with added diffuse functions. Hf to Hg instead have cc-pwCVTZ-PP and cc-pwCVQZ-PP, with core potentials. The valence is correlated, with any shells just under it, and the rest is frozen. It isn't extrapolated to a complete basis.", "thermal_terms": "An ideal gas at 1 bar, of rigid rotors with PBE0-D3(BJ)'s unscaled harmonic vibrations. The entropy of modes under about 100 cm⁻¹ is damped by Grimme's formula. Only one conformer counts, so entropies and free energies of floppy molecules are rough. All the methods share these terms, and the spin–orbit shift.", "charges_and_bond_orders": "Intrinsic charges and spin populations come from the DFT code's own form of intrinsic atomic orbitals, and bond orders are Wiberg–Mayer indices in similar orbitals.", "spin_orbit_coupling": "Its shift is that of self-consistent two-component PBE0, in a triple-zeta basis with spin–orbit core potentials on heavy atoms. A light degenerate radical has its first-order lowering instead, and a free F, Cl or Br atom has its hydride's shift plus that lowering (an atom's from the DFT code's built-in PBE atom)."}, "check_against_measurements": "This reaction counts as unchecked, as the check had too few cases like it. On 16 measured enthalpies of reductive elimination (of H2, CH4, SiH4 or a halogen, mostly from groups 13 and 14), ωB97M-V is off by a mean of 11 kJ/mol (3.7%), and passes the marks that were set beforehand.", "check_of_the_search": "Of 139 random reactions that were searched again, with 2.5 times the effort and other random starts, 0 of 263 species and 2 of 32 saddles came out over 4 kJ/mol lower. The largest fall in a barrier was 41 kJ/mol (13%). The reaction enthalpies moved by a mean of 0.1 kJ/mol (0.04%). That leaves out 1 whose repeat hadn't ended.", "doubts": ["BiH has a degenerate ground state, whose spin–orbit lowering (about 30 kJ/mol to first order) is treated only roughly, and may be missed in part or wholly. Every method shares that error."], "products_less_reactants": {"enthalpy_at_298_K_kJ_per_mol": {"ωB97M-V": -14.7, "PBE0-D3(BJ)": -10.1, "r²SCAN-D4": -17.2, "ωB97M(2)": -8.3, "CCSD(T)": -9.2}, "agreement": "The 5 values agree on its sign. They span 9 kJ/mol, or 61% of ωB97M-V's.", "its_parts_kJ_per_mol": {"ωB97M-V electronic energy": 25.4, "spin–orbit shift": -45.1, "PBE0-D3(BJ) zero-point energy": 1.7, "heating to 298 K": 3.4}, "PBE0-D3(BJ)_entropy_at_298_K_J_per_mol_K": 157, "ωB97M-V_Gibbs_energy_at_1_bar_kJ_per_mol": {"298 K": -62, "500 K": -94, "700 K": -125}, "D3(BJ)_dispersion's_part_of_PBE0's_value_kJ_per_mol": 23.2}, "barrier": {"path": "One step, in the reactant's spin, in which a hydrogen moves from the centre to the ligand, which leaves. No other mechanism was searched, and one may be faster. No saddle in the product's spin was searched, nor the crossing to it, so the real rate may be higher or lower by powers of ten.", "search": "It's the lowest found in 32 tries with the learned potential OrbMol-v2, refined in PBE0-D3(BJ). Only the potential's own saddle, which lies close by, was followed downhill to both sides.", "check_against_measurements": "This reaction counts as unchecked, as the check had too few cases like it. A check on 9 measured activation energies (of β-hydride elimination from alkyls of B, Al and Ga, and of the decay of SiH4, Si2H6 and GeH4) missed its marks, as only 5 gave a saddle in PBE0. With ωB97M-V added for such saddles, 9 of the same cases give one, and ωB97M-V is off by a mean of 10 kJ/mol (6.3%), and most on Si2H6, whose saddle lies under its products. Its changes between like molecules are 83% off, and too few are clear for a verdict.", "notes": ["The saddle is a singlet, and leads to products of that spin or to their complex. Reaching the triplet product needs a change of spin, and a saddle in that spin may lie lower."], "from_the_separate_reactants_to_the_saddle_without_tunnelling": {"enthalpy_at_298_K_kJ_per_mol": {"ωB97M-V": 145.0, "PBE0-D3(BJ)": 133.7, "r²SCAN-D4": 128.9, "ωB97M(2)": 139.2, "CCSD(T)": 134.5}, "agreement": "The 5 values agree on its sign. They span 16 kJ/mol, or 11% of ωB97M-V's.", "its_parts_kJ_per_mol": {"ωB97M-V electronic energy": 163.9, "spin–orbit shift": -14.3, "PBE0-D3(BJ) zero-point energy": -4.6, "heating to 298 K": 0.0}, "PBE0-D3(BJ)_entropy_at_298_K_J_per_mol_K": 2, "ωB97M-V_Gibbs_energy_at_1_bar_kJ_per_mol": {"298 K": 144, "500 K": 145, "700 K": 146}, "D3(BJ)_dispersion's_part_of_PBE0's_value_kJ_per_mol": -0.7}, "saddle_in_PBE0-D3(BJ)": {"imaginary_wavenumber_cm⁻¹": 1419, "breaking": [{"bond": "Bi–H", "length_Å": 1.853, "order": 0.71}, {"bond": "Bi–N", "length_Å": 2.35, "order": 0.79}], "forming": [{"bond": "N–H", "length_Å": 1.542, "order": 0.25}], "moving_hydrogen's_intrinsic_charge_e": 0.12, "centre's_intrinsic_charge_e": 0.26, "atoms_Å": "Bi 0.000 0.000 0.000; H 1.742 0.238 0.331; H -0.454 1.174 1.360; C -2.838 0.092 4.133; Si -2.082 -0.671 2.600; C -2.032 -2.537 2.762; C -3.209 -0.227 1.166; N -0.480 -0.049 2.300; Si 0.917 -0.234 3.333; C 1.881 -1.774 2.877; C 2.005 1.282 3.209; C 0.394 -0.403 5.126; H -2.790 1.182 4.085; H -3.892 -0.193 4.197; H -2.351 -0.229 5.053; H -1.562 -2.990 1.885; H -1.465 -2.847 3.643; H -3.040 -2.951 2.852; H -3.198 0.843 0.950; H -2.969 -0.766 0.247; H -4.233 -0.497 1.437; H 2.250 -1.740 1.850; H 2.745 -1.892 3.536; H 1.256 -2.665 2.982; H 2.863 1.179 3.878; H 1.451 2.174 3.509; H 2.384 1.444 2.200; H -0.147 0.477 5.477; H 1.295 -0.505 5.737; H -0.225 -1.283 5.306"}}, "rates": {"method": "Transition-state theory for this one path, with no tunnelling or recrossing. It's capped where the step or its reverse would outrun the collisions of hard spheres 5 Å across. No saddle in the product's spin was searched, nor the crossing to it, so the real rate may be higher or lower by powers of ten. It's the forward rate alone, in the high-pressure limit, so a small molecule at a reactor's pressure can be far slower, and a surface far faster. The rates aren't checked against measurements, and an error of 10 kJ/mol changes one 8-fold at 300 °C. The methods share their entropies, whose error can be tenfold too, and isn't in the spread.", "200 °C": {"log10_of_the_rate_per_s": {"ωB97M-V": -3.0, "PBE0-D3(BJ)": -1.8, "r²SCAN-D4": -1.2, "ωB97M(2)": -2.4, "CCSD(T)": -1.8}, "spread_across_methods_in_powers_of_ten": 1.8, "in_ωB97M-V": {"set_by": "the saddle", "ΔH_kJ_per_mol": 144, "log10_of_the_prefactor_of_exp(−ΔH/RT)_per_s": 12.9}}, "300 °C": {"log10_of_the_rate_per_s": {"ωB97M-V": -0.2, "PBE0-D3(BJ)": 0.9, "r²SCAN-D4": 1.3, "ωB97M(2)": 0.4, "CCSD(T)": 0.8}, "spread_across_methods_in_powers_of_ten": 1.5, "in_ωB97M-V": {"set_by": "the saddle", "ΔH_kJ_per_mol": 143, "log10_of_the_prefactor_of_exp(−ΔH/RT)_per_s": 12.9}}, "400 °C": {"log10_of_the_rate_per_s": {"ωB97M-V": 1.8, "PBE0-D3(BJ)": 2.7, "r²SCAN-D4": 3.1, "ωB97M(2)": 2.3, "CCSD(T)": 2.6}, "spread_across_methods_in_powers_of_ten": 1.2, "in_ωB97M-V": {"set_by": "the saddle", "ΔH_kJ_per_mol": 143, "log10_of_the_prefactor_of_exp(−ΔH/RT)_per_s": 12.9}}}, "species": [{"species": "BiH2(hmds)", "name": "(bis(trimethylsilyl)amido)dihydridobismuth", "formula": "C6H20BiNSi2", "spin": "singlet", "starts_relaxed": {"by the learned potential": 32, "by DFT, until clearly higher": 2}, "in_PBE0-D3(BJ)": {"bonds_to_the_centre": [{"ligand": "H", "count": 2, "distances_Å": {"Bi–H": 1.798}, "bond_order": 0.95, "relaxed_force_constant_N_per_m": 187, "ligand's_intrinsic_charge_e": -0.13}, {"ligand": "hmds", "count": 1, "distances_Å": {"Bi–N": 2.15}, "bond_order": 0.83, "relaxed_force_constant_N_per_m": 225, "ligand's_intrinsic_charge_e": -0.38}], "angles_degrees": {"H–Bi–H": [89], "H–Bi–N": [94, 95]}, "centre's_charge_e": {"intrinsic": 0.63, "Bader": 1.11}, "dipole_moment_D": 1.29, "highest_filled_level_eV": -6.66, "orbital_gap_eV": 5.78, "zero_point_energy_kJ_per_mol": 634.0, "entropy_at_298_K_J_per_mol_K": 577, "strongest_harmonic_infrared_bands_[cm⁻¹,km/mol]": [[855, 143], [891, 355], [977, 461], [1270, 158], [1792, 492]], "atoms_Å": "Bi 0.000 0.000 0.000; H 1.673 -0.630 -0.191; H 0.676 1.531 0.655; C -2.730 -0.736 3.658; Si -1.873 -1.597 2.231; C -1.758 -3.435 2.592; C -2.994 -1.408 0.735; N -0.306 -0.916 1.921; Si 1.081 -1.186 2.939; C 1.998 -2.729 2.397; C 2.264 0.265 2.895; C 0.565 -1.395 4.732; H -2.805 0.338 3.467; H -3.744 -1.126 3.786; H -2.199 -0.870 4.601; H -1.330 -3.966 1.738; H -1.138 -3.654 3.463; H -2.751 -3.849 2.782; H -3.181 -0.365 0.469; H -2.612 -1.920 -0.151; H -3.961 -1.857 0.979; H 2.317 -2.648 1.355; H 2.891 -2.892 3.006; H 1.363 -3.612 2.485; H 3.041 0.108 3.649; H 1.753 1.202 3.129; H 2.757 0.381 1.930; H 0.110 -0.481 5.119; H 1.456 -1.602 5.330; H -0.135 -2.217 4.893"}}, {"species": "BiH", "name": "bismuth monohydride", "formula": "HBi", "spin": "triplet", "⟨S²⟩_in_ωB97M-V": 2.005, "spins_tried": ["singlet", "triplet"], "starts_relaxed": {"by the learned potential": 18, "by DFT, until clearly higher": 2}, "in_PBE0-D3(BJ)": {"bonds_to_the_centre": [{"ligand": "H", "count": 1, "distances_Å": {"Bi–H": 1.792}, "bond_order": 0.99, "relaxed_force_constant_N_per_m": 194, "ligand's_intrinsic_charge_e": -0.09}], "centre's_charge_e": {"intrinsic": 0.09, "Bader": 0.29}, "centre's_intrinsic_spin_population": 2.06, "dipole_moment_D": 0.66, "highest_filled_level_eV": -6.15, "orbital_gap_eV": 3.42, "zero_point_energy_kJ_per_mol": 10.8, "entropy_at_298_K_J_per_mol_K": 214, "strongest_harmonic_infrared_bands_[cm⁻¹,km/mol]": [[1811, 232]], "atoms_Å": "Bi 0.000 0.000 0.000; H -0.210 0.771 1.604"}}, {"species": "SiMe3(NHSiMe3)", "name": "hexamethyldisilazane", "formula": "C6H19NSi2", "smiles": "C[Si](C)(C)N[Si](C)(C)C", "spin": "singlet"}], "run_times": ["search over shapes, conformers and spins, with the learned potential OrbMol-v2, 3 runs (2 to 30 atoms): 14 to 92 s each on 4 vCPUs (AMD EPYC, Intel Xeon).", "PBE0-D3(BJ) relaxations and vibrations, in the DFT code, 2 runs (28 to 30 atoms): 81 to 434 s each on 16 vCPUs (AMD EPYC).", "single points in four functionals, with PBE0's charges and bond orders, in the DFT code, 3 runs (28 to 30 atoms): 120 to 285 s each on 16 vCPUs (AMD EPYC).", "PBE0-D3(BJ) relaxations and vibrations, in the DFT code (2 atoms): 52 s on 4 vCPUs (AMD EPYC).", "single points in four functionals, with PBE0's charges and bond orders, in the DFT code (2 atoms): 19 s on 4 vCPUs (AMD EPYC).", "PBE0 single points without and with spin–orbit coupling, in the DFT code, 3 runs (28 to 30 atoms): 22 to 54 s each on 8 vCPUs (AMD EPYC).", "CCSD(T) in a triple-zeta basis, and MP2 in a quadruple-zeta one, in the DFT code, 2 runs (30 atoms): 45 to 48 s each on one H200.", "PBE0 single points without and with spin–orbit coupling, in the DFT code (2 atoms): 5 s on 4 vCPUs (AMD EPYC).", "CCSD(T) in a triple-zeta basis, and MP2 in a quadruple-zeta one, in the DFT code (2 atoms): 8 s on 4 vCPUs (AMD EPYC).", "CCSD(T) in a triple-zeta basis, and MP2 in a quadruple-zeta one, in the DFT code (28 atoms): 26 s on one H100.", "search for the saddle point, with the learned potential OrbMol-v2 (30 atoms): 729 s on 4 vCPUs (AMD EPYC).", "PBE0-D3(BJ) saddle search and vibrations, in the DFT code (30 atoms): 326 s on 16 vCPUs (AMD EPYC)."]}